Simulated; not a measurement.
{"formula": "CaLaCuGaO5", "space_group": "Cm", "property": "phonon spectrum", "method": {"name": "harmonic phonons by finite displacements in r²SCAN", "program": "Our DFT code for the forces and phonopy 4.13 for the interpolation, with our own scripts for the force constants and sums", "known_error": "In our tests of r²SCAN, 11 of 136 crystals with a measured structure had an imaginary mode, and in 7 crystals whose lowest mode was at 20i to 73i cm⁻¹, VASP's lay within 9 cm⁻¹ of it."}, "notes": ["The force constants are from frozen waves at 6 distinct wavevectors, on a superlattice that is at least 10 Å across.", "The LO–TO splitting is from Born charges and ε∞ found by perturbation theory in our DFT code with PBEsol+U, on the crystal as relaxed in PBEsol+U, with a U of 7 eV on Cu, so the longitudinal modes and the highest frequency are less sure than the rest.", "The optical frequencies at Γ are without the shift of the longitudinal modes.", "The zone's boundary is listed only where a wave doubles the cell.", "The dispersion's lines are in the reciprocal axes of the conventional cell, and run from Γ up to the wave that doubles the primitive cell. A point with * is interpolated, which is least sure for the lowest branches, and can make a real mode imaginary. At ζ = 0 the longitudinal modes have their shift for that direction.", "A negative frequency is an imaginary one.", "Wavevectors q are in the reciprocal axes of the conventional cell. After ≡ comes the shortest equivalent one.", "The remaining notes are on the crystal's structure and ground state.", "r²SCAN can choose the wrong magnetic order, or give one to a crystal that really has none."], "caution": "Some of these results are doubtful; see the notes after them.", "structure": {"cell": {"a": 7.627, "b": 16.072, "c": 5.289, "beta": 133.7}, "sites": [["Ca", "4b", 0, 0.1413, 0], ["La", "4b", 0.0449, 0.3537, 0.0379], ["Cu", "4b", 0.0254, 0.2492, 0.5169], ["Ga", "2a", 0.0867, 0, 0.6145], ["Ga", "2a", 0.4596, 0, 0.4814], ["O", "2a", 0.1454, 0, 0.0259], ["O", "2a", 0.4052, 0, 0.7862], ["O", "4b", 0.0979, 0.4003, 0.5488], ["O", "4b", 0.2706, 0.241, 0.0155], ["O", "4b", 0.2765, 0.2416, 0.5179], ["O", "4b", 0.4607, 0.4001, 0.4014]], "relaxed_in": "r²SCAN", "starting_structure": "a calculated one from the Alexandria database"}, "values": {"has_imaginary_modes": true, "most_imaginary_frequency_cm-1": -77, "most_imaginary_at": "q = (1, 0, 0) ≡ (0, 1, 0)", "highest_frequency_cm-1": 739, "optical_frequencies_at_gamma_cm-1": [-77, 95, 106, 111, 112, 127, 139, 144, 148, 150, 154, 157, 158, 167, 174, 178, 193, 194, 206, 211, 216, 227, 230, 234, 258, 260, 260, 265, 274, 300, 314, 321, 324, 332, 335, 343, 367, 387, 411, 444, 481, 493, 558, 598, 618, 632, 653, 673, 679, 685, 693], "highest_longitudinal_frequency_at_gamma_cm-1": 735, "frequencies_at_zone_boundary_cm-1": {"q = (1, 0, 0) ≡ (0, 1, 0)": [-77, 52, 60, 67, 70, 105, 115, 115, 130, 134, 137, 144, 152, 152, 163, 171, 172, 173, 178, 179, 192, 202, 204, 213, 230, 230, 240, 260, 264, 273, 274, 296, 303, 314, 325, 331, 335, 338, 367, 383, 398, 436, 443, 481, 511, 556, 591, 632, 642, 650, 660, 687, 693, 739], "q = (1/2, 1/2, 0)": [31, 70, 82, 86, 95, 104, 116, 122, 129, 135, 138, 143, 146, 153, 156, 162, 172, 176, 179, 186, 195, 210, 216, 232, 233, 235, 241, 250, 264, 265, 276, 279, 287, 288, 291, 305, 330, 345, 367, 388, 397, 444, 470, 483, 554, 554, 563, 613, 646, 653, 678, 687, 690, 698], "q = (1/2, 1/2, 1/2)": [61, 68, 85, 94, 100, 108, 110, 119, 127, 130, 140, 144, 152, 158, 161, 169, 173, 176, 186, 192, 208, 212, 219, 224, 243, 244, 250, 256, 261, 269, 280, 287, 298, 302, 312, 313, 333, 334, 365, 377, 405, 451, 462, 469, 557, 557, 564, 597, 642, 644, 675, 681, 690, 697], "q = (1, 0, 1/2)": [68, 80, 82, 87, 98, 101, 108, 108, 123, 133, 134, 138, 147, 154, 165, 170, 179, 182, 189, 193, 205, 208, 212, 226, 226, 237, 257, 257, 263, 278, 283, 289, 300, 309, 322, 330, 340, 358, 358, 390, 404, 452, 455, 464, 558, 572, 596, 604, 624, 636, 664, 675, 689, 700], "q = (0, 0, 1/2)": [69, 72, 79, 88, 102, 105, 112, 116, 119, 122, 129, 135, 157, 158, 161, 163, 186, 188, 190, 196, 204, 206, 217, 226, 228, 233, 239, 266, 269, 271, 284, 285, 291, 312, 324, 333, 346, 358, 367, 386, 401, 451, 459, 460, 565, 569, 582, 613, 624, 636, 666, 674, 688, 700]}, "dispersion_cm-1": {"(ζ, 0, 0)": {"ζ = 0": [-77, 0, 0, 0, 95, 106, 111, 112, 127, 139, 147, 150, 153, 154, 157, 159, 167, 178, 185, 193, 194, 206, 211, 217, 227, 230, 234, 258, 260, 265, 274, 291, 300, 318, 321, 324, 332, 343, 344, 387, 411, 412, 460, 481, 493, 563, 613, 618, 634, 673, 679, 685, 689, 701], "ζ = 1/2*": [28, 71, 83, 86, 96, 103, 110, 122, 134, 135, 140, 144, 147, 153, 154, 161, 171, 176, 179, 183, 195, 211, 217, 227, 232, 239, 241, 251, 264, 267, 272, 280, 287, 288, 292, 304, 329, 348, 364, 388, 399, 441, 473, 481, 554, 554, 563, 613, 641, 665, 668, 689, 691, 698], "ζ = 1": [-77, 52, 60, 67, 70, 105, 115, 115, 130, 134, 137, 144, 152, 152, 163, 171, 172, 173, 178, 179, 192, 202, 204, 213, 230, 230, 240, 260, 264, 273, 274, 296, 303, 314, 325, 331, 335, 338, 367, 383, 398, 436, 443, 481, 511, 556, 591, 632, 642, 650, 660, 687, 693, 739]}, "(0, ζ, 0)": {"ζ = 0": [-77, 0, 0, 0, 95, 106, 111, 112, 127, 139, 143, 148, 150, 154, 158, 162, 168, 174, 178, 194, 198, 211, 216, 227, 227, 234, 236, 258, 260, 262, 265, 276, 314, 320, 324, 326, 335, 337, 367, 387, 399, 433, 444, 481, 510, 558, 598, 618, 632, 653, 675, 685, 693, 735], "ζ = 1/2*": [-77, 30, 33, 62, 84, 91, 112, 122, 128, 137, 140, 144, 150, 157, 162, 165, 171, 173, 177, 191, 195, 205, 209, 216, 231, 232, 239, 255, 265, 268, 270, 286, 309, 318, 324, 329, 334, 338, 367, 385, 399, 434, 443, 481, 511, 557, 594, 629, 632, 653, 668, 686, 693, 737], "ζ = 1": [-77, 52, 60, 67, 70, 105, 115, 115, 130, 134, 137, 144, 152, 152, 163, 171, 172, 173, 178, 179, 192, 202, 204, 213, 230, 230, 240, 260, 264, 273, 274, 296, 303, 314, 325, 331, 335, 338, 367, 383, 398, 436, 443, 481, 511, 556, 591, 632, 642, 650, 660, 687, 693, 739]}, "(0, 0, ζ)": {"ζ = 0": [-77, 0, 0, 0, 100, 106, 111, 112, 128, 139, 144, 150, 153, 157, 158, 162, 167, 178, 180, 193, 199, 206, 212, 221, 227, 230, 240, 258, 260, 265, 274, 281, 300, 315, 321, 328, 332, 343, 352, 380, 411, 422, 451, 481, 493, 558, 609, 618, 648, 673, 676, 679, 686, 700], "ζ = 1/4*": [56, 62, 71, 98, 101, 107, 114, 117, 120, 130, 135, 147, 149, 154, 158, 164, 172, 175, 181, 189, 202, 211, 215, 222, 228, 234, 250, 250, 266, 271, 280, 286, 290, 297, 322, 328, 334, 350, 355, 390, 401, 434, 463, 476, 522, 561, 597, 629, 639, 649, 671, 679, 686, 698], "ζ = 1/2": [69, 72, 79, 88, 102, 105, 112, 116, 119, 122, 129, 135, 157, 158, 161, 163, 186, 188, 190, 196, 204, 206, 217, 226, 228, 233, 239, 266, 269, 271, 284, 285, 291, 312, 324, 333, 346, 358, 367, 386, 401, 451, 459, 460, 565, 569, 582, 613, 624, 636, 666, 674, 688, 700]}}, "density_of_states": {"bin_width_cm-1": 40, "percent_of_modes": [0, 5, 9, 13, 11, 9, 9, 8, 6, 4, 2, 4, 2, 1, 3, 4, 4, 5, 0], "percent_imaginary": 0.2}, "mean_frequency_cm-1": null, "zero_point_energy_meV_per_atom": null, "vibrational_entropy_J_per_K_mol_atoms": null, "isochoric_heat_capacity_J_per_K_mol_atoms": null}, "ground_state": {"method": "r²SCAN", "program": "our DFT code", "energy_above_hull_meV_per_atom": 42, "magnetic_order": "antiferromagnetic"}, "notes_on_the_results": {"notes": ["There are imaginary modes at 2 of the 6 wavevectors that were calculated. The lowest calculated mode is 77i cm⁻¹ at the zone-boundary point q = (1, 0, 0) ≡ (0, 1, 0). It has 97% of its kinetic energy on O. O moves furthest. So the crystal would distort at 0 K, unless zero-point motion prevents it. Heat can make such a structure stable, which harmonic phonons can't show.", "The sums over the modes don't count as values, since they need every mode to be real. With every imaginary mode, which is 0.2% of all, taken as a real one of the same size, the sums over the zone give a mean frequency of 301 cm⁻¹, a zero-point energy of 56.0 meV per atom, and at 298 K an entropy of 23.4 and a heat capacity of 20.4 J/(K·mol of atoms).", "The forces are those of its calculated antiferromagnetic order at 0 K.", "The remaining notes are on the crystal's structure and ground state.", "Without a U, the gap in r²SCAN of a compound with moments on an open d shell can be several times too narrow."]}, "run_times": {"this_property": ["Our DFT code, r²SCAN single point, 254 runs (spin-polarised): from 40 s (18 atoms, 256 k-points) to 8.0 min (36 atoms, 128 k-points) on 16 vCPUs, summing to 14 h.", "Our DFT code, PBEsol+U single point, 4 runs (18 atoms, spin-polarised): from 29 s (24 k-points, light settings) to 57 s (36 k-points) on 4 vCPUs (Intel Xeon), summing to 2.8 min.", "Our DFT code, PBEsol+U single point (18 atoms, 189 k-points, spin-polarised): 80 s on 16 vCPUs (Intel Xeon).", "Our DFT code, PBEsol+U search for the lowest filling of the orbitals, 2 runs (18 atoms, 12 k-points, spin-polarised, light settings): 36 to 37 s each on 4 vCPUs (Intel Xeon).", "Our DFT code, PBEsol+U relaxation (18 atoms, 36 k-points, spin-polarised, 6 steps): 36 s on 16 vCPUs (Intel Xeon).", "Our DFT code, PBEsol+U single point with band energies, 2 runs (18 atoms, 189 k-points, spin-polarised): 34 s (bands at 81 k-points) and 1.8 min (bands at 156 k-points) on 16 vCPUs.", "Our DFT code, PBEsol+U DFPT permittivity and Born charges with their ground state (18 atoms, 75 k-points, further k-points of its own for the field's response, spin-polarised): 2.2 min on 16 vCPUs (AMD EPYC).", "phonopy, phonon spectrum and thermal properties from given force constants (18 atoms): 6 s on 4 vCPUs (AMD EPYC).", "phonopy, phonon density of states from given force constants (18 atoms): 3 s on 4 vCPUs (AMD EPYC).", "phonopy, phonon dispersion from given force constants (18 atoms): 1 s on 4 vCPUs (AMD EPYC).", "Together these used 224 vCPU-hours."]}}